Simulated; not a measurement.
{"material": "amorphous Al₀.₇Zn₀.₃O₁.₃₅ on GaN", "family": "amorphous insulators on GaN and silicon carbide", "design": {"channel": "GaN", "host": "Al", "guest": "Zn", "share": 0.3, "nitrogen": 0}, "what": "one periodic stack of amorphous Al₀.₇Zn₀.₃O₁.₃₅ and GaN(0001), with two interfaces", "formula": "Al40Ga120Zn17H18N120O86", "method": "Quenched from the melt with the learned potential PET-MAD, and partly relaxed in r²SCAN with the channel's inner planes held. The barriers use this stack's line-up, HSE06 edges for the channel, and dielectric-dependent PBE0 edges for the vibrating glass. The channel is two mirrored halves, whose backs are capped with hydrogen and face each other across a gap.", "check_against_measurements": {"summary": "Barriers for holes were compared with 18 photoemission values from three groups, mostly of simple oxides on GaN. A change of insulator within one group's values was 0.63 eV off, against 1.03 eV for predicting no change, but among the metal oxides alone it was hardly better than predicting no change. Barriers for electrons failed the same check (1.6 eV off, no better than no change), and oxynitrides, the interface's own dipole and the other properties are unchecked.", "properties": {"barrier for holes": {"bar": "missed, with an error in a change of 0.63 eV, where 0.5 was allowed and predicting no change gives 1.03", "least_change_taken_as_resolved": "0.65 eV"}}, "failed": {"barrier for electrons": "an error in a change of 1.63 eV, against a bar of 0.50 and 1.60 for predicting no change"}}, "known_limit": "Against 12 measured cases on GaN and SiC, ten of this method's conduction edges were within about 0.8 eV, as often high as low. MgO's was about 3 eV too low, and that of an oxide of Al and Ti 1.5 eV too high. So a change in the barrier for electrons between insulators was no better than predicting none.", "caveats": ["By our own rule, a cell is partly crystallised if its cations' strongest Bragg peak is over half a perfect crystal's. Glassy ones have 0.15 to 0.4 of it, and some lie between.", "The hybrid's gaps of these glasses can miss those of real films by about 2 eV either way. Silica's is 9.9 eV against a measured 8.9 (Afanas'ev and Stesmans, 2000), and MgO's barriers on GaN are 2.3 eV for holes and 0.1 for electrons, against a measured 1.2 and 2.8 (Supardan and colleagues, 2019)."], "against_photoemission": "This very pair wasn't compared. In the check's Al₂O₃ on GaN, the insulator's conduction edge over the channel's valence edge is 0.13 eV above the median of 3 series of measurements (whose values span 0.8 eV), and the barrier for holes is within 0.1 eV of the median of 2 series of measurements (whose values span 0.8 eV). This design may miss by another amount.", "quench_ps": 14.1, "partly_crystallised": false, "strongest_bragg_peak_of_the_cations": 0.197, "barriers_ev": {"electrons": 2.011, "holes": 0.883}, "r2scan_gap_at_one_k_point_ev": 1.733, "largest_force_left_ev_angstrom": 0.409, "structure_from_learned_potential": {"lattice_angstrom": [[9.567, 5.524, 0.0], [-9.567, 5.524, 0.0], [0.0, 0.0, 46.168]], "sites_fractional": [["Ga", 0.9989, 0.5042, 0.6109], ["Ga", 0.1679, 0.8379, 0.6087], ["Ga", 0.0022, 0.0032, 0.6051], ["Ga", 0.1679, 0.3336, 0.6082], ["Ga", 0.3339, 0.6647, 0.607], ["Ga", 0.3341, 0.1643, 0.6074], ["Ga", 0.498, 0.4969, 0.6065], ["Ga", 0.6724, 0.831, 0.607], ["Ga", 0.4947, 0.9957, 0.605], ["Ga", 0.6637, 0.331, 0.6058], ["Ga", 0.8356, 0.6684, 0.6067], ["Ga", 0.8236, 0.1624, 0.6081], ["N", 0.1664, 0.6684, 0.5954], ["N", 0.33, 0.9995, 0.5924], ["N", 0.1697, 0.1694, 0.5932], ["N", 0.3313, 0.4989, 0.5934], ["N", 0.5035, 0.8304, 0.5939], ["N", 0.4973, 0.3304, 0.5931], ["N", 0.6667, 0.6633, 0.5932], ["N", 0.8346, 0.0031, 0.5936], ["N", 0.6619, 0.1635, 0.5926], ["N", 0.8336, 0.4992, 0.5944], ["N", 0.0014, 0.835, 0.5929], ["N", 0.9963, 0.3333, 0.597], ["Ga", 0.1662, 0.667, 0.5523], ["Ga", 0.3322, 1.0, 0.5508], ["Ga", 0.1677, 0.1675, 0.5511], ["Ga", 0.3331, 0.4997, 0.5513], ["Ga", 0.5006, 0.8325, 0.5513], ["Ga", 0.4993, 0.3326, 0.551], ["Ga", 0.6668, 0.6662, 0.5512], ["Ga", 0.8333, 0.0006, 0.5512], ["Ga", 0.6663, 0.1662, 0.5508], ["Ga", 0.8341, 0.5002, 0.5517], ["Ga", 0.0006, 0.8334, 0.5511], ["Ga", 0.9995, 0.3337, 0.5527], ["N", 0.0, 0.5, 0.5376], ["N", 0.1667, 0.8333, 0.5376], ["N", 0.0, 0.0, 0.5376], ["N", 0.1667, 0.3333, 0.5376], ["N", 0.3333, 0.6667, 0.5376], ["N", 0.3333, 0.1667, 0.5376], ["N", 0.5, 0.5, 0.5376], ["N", 0.6667, 0.8333, 0.5376], ["N", 0.5, 0.0, 0.5376], ["N", 0.6667, 0.3333, 0.5376], ["N", 0.8333, 0.6667, 0.5376], ["N", 0.8333, 0.1667, 0.5376], ["Ga", 0.0, 0.5, 0.4952], ["Ga", 0.1667, 0.8333, 0.4952], ["Ga", 0.0, 0.0, 0.4952], ["Ga", 0.1667, 0.3333, 0.4952], ["Ga", 0.3333, 0.6667, 0.4952], ["Ga", 0.3333, 0.1667, 0.4952], ["Ga", 0.5, 0.5, 0.4952], ["Ga", 0.6667, 0.8333, 0.4952], ["Ga", 0.5, 0.0, 0.4952], ["Ga", 0.6667, 0.3333, 0.4952], ["Ga", 0.8333, 0.6667, 0.4952], ["Ga", 0.8333, 0.1667, 0.4952], ["N", 0.1667, 0.6667, 0.4813], ["N", 0.3333, 1.0, 0.4813], ["N", 0.1667, 0.1667, 0.4813], ["N", 0.3333, 0.5, 0.4813], ["N", 0.5, 0.8333, 0.4813], ["N", 0.5, 0.3333, 0.4813], ["N", 0.6667, 0.6667, 0.4813], ["N", 0.8333, 1.0, 0.4813], ["N", 0.6667, 0.1667, 0.4813], ["N", 0.8333, 0.5, 0.4813], ["N", 0.0, 0.8333, 0.4813], ["N", 1.0, 0.3333, 0.4813], ["Ga", 0.1667, 0.6667, 0.439], ["Ga", 0.3333, 1.0, 0.439], ["Ga", 0.1667, 0.1667, 0.439], ["Ga", 0.3333, 0.5, 0.439], ["Ga", 0.5, 0.8333, 0.439], ["Ga", 0.5, 0.3333, 0.439], ["Ga", 0.6667, 0.6667, 0.439], ["Ga", 0.8333, 1.0, 0.439], ["Ga", 0.6667, 0.1667, 0.439], ["Ga", 0.8333, 0.5, 0.439], ["Ga", 0.0, 0.8333, 0.439], ["Ga", 1.0, 0.3333, 0.439], ["N", 0.0, 0.5, 0.4251], ["N", 0.1667, 0.8333, 0.4251], ["N", 0.0, 0.0, 0.4251], ["N", 0.1667, 0.3333, 0.4251], ["N", 0.3333, 0.6667, 0.4251], ["N", 0.3333, 0.1667, 0.4251], ["N", 0.5, 0.5, 0.4251], ["N", 0.6667, 0.8333, 0.4251], ["N", 0.5, 0.0, 0.4251], ["N", 0.6667, 0.3333, 0.4251], ["N", 0.8333, 0.6667, 0.4251], ["N", 0.8333, 0.1667, 0.4251], ["Ga", 0.0, 0.5, 0.3827], ["Ga", 0.1667, 0.8333, 0.3827], ["Ga", 0.0, 0.0, 0.3827], ["Ga", 0.1667, 0.3333, 0.3827], ["Ga", 0.3333, 0.6667, 0.3827], ["Ga", 0.3333, 0.1667, 0.3827], ["Ga", 0.5, 0.5, 0.3827], ["Ga", 0.6667, 0.8333, 0.3827], ["Ga", 0.5, 0.0, 0.3827], ["Ga", 0.6667, 0.3333, 0.3827], ["Ga", 0.8333, 0.6667, 0.3827], ["Ga", 0.8333, 0.1667, 0.3827], ["N", 0.1667, 0.6667, 0.3688], ["N", 0.3333, 1.0, 0.3688], ["N", 0.1667, 0.1667, 0.3688], ["N", 0.3333, 0.5, 0.3688], ["N", 0.5, 0.8333, 0.3688], ["N", 0.5, 0.3333, 0.3688], ["N", 0.6667, 0.6667, 0.3688], ["N", 0.8333, 1.0, 0.3688], ["N", 0.6667, 0.1667, 0.3688], ["N", 0.8333, 0.5, 0.3688], ["N", 0.0, 0.8333, 0.3688], ["N", 1.0, 0.3333, 0.3688], ["H", 0.3333, 1.0, 0.3467], ["H", 0.1667, 0.1667, 0.3467], ["H", 0.3333, 0.5, 0.3467], ["H", 0.5, 0.8333, 0.3467], ["H", 0.6667, 0.6667, 0.3467], ["H", 0.6667, 0.1667, 0.3467], ["H", 0.8333, 0.5, 0.3467], ["H", 0.0, 0.8333, 0.3467], ["H", 1.0, 0.3333, 0.3467], ["Ga", 0.9984, 0.4988, 0.9993], ["Ga", 0.1731, 0.8325, 0.999], ["Ga", 0.0065, 0.002, 0.0021], ["Ga", 0.1666, 0.3368, 0.0012], ["Ga", 0.3335, 0.6709, 0.9985], ["Ga", 0.3351, 0.1684, 0.0014], ["Ga", 0.5056, 0.4956, 0.9996], ["Ga", 0.6653, 0.833, 1.0], ["Ga", 0.5007, 0.0021, 0.9999], ["Ga", 0.6712, 0.332, 0.0019], ["Ga", 0.8408, 0.6736, 0.0024], ["Ga", 0.8326, 0.1621, 0.0008], ["N", 0.165, 0.6633, 0.0135], ["N", 0.3322, 0.0007, 0.0141], ["N", 0.1697, 0.1719, 0.0147], ["N", 0.3388, 0.5027, 0.0117], ["N", 0.5005, 0.8341, 0.0139], ["N", 0.502, 0.3318, 0.0152], ["N", 0.6677, 0.6669, 0.0134], ["N", 0.8356, 0.9969, 0.0137], ["N", 0.6701, 0.1639, 0.0148], ["N", 0.8369, 0.5041, 0.0141], ["N", 0.0081, 0.8366, 0.0148], ["N", 0.9979, 0.3324, 0.014], ["Ga", 0.1665, 0.6663, 0.0558], ["Ga", 0.333, 0.9998, 0.0562], ["Ga", 0.1675, 0.1676, 0.0568], ["Ga", 0.3347, 0.5012, 0.0554], ["Ga", 0.4998, 0.8334, 0.0559], ["Ga", 0.5001, 0.3332, 0.0568], ["Ga", 0.6664, 0.6667, 0.0562], ["Ga", 0.8333, 0.9994, 0.0564], ["Ga", 0.6667, 0.1656, 0.0566], ["Ga", 0.8343, 0.5004, 0.0565], ["Ga", 0.002, 0.8339, 0.0567], ["Ga", 0.9994, 0.3333, 0.0564], ["N", 0.0, 0.5, 0.0701], ["N", 0.1667, 0.8333, 0.0701], ["N", 0.0, 0.0, 0.0701], ["N", 0.1667, 0.3333, 0.0701], ["N", 0.3333, 0.6667, 0.0701], ["N", 0.3333, 0.1667, 0.0701], ["N", 0.5, 0.5, 0.0701], ["N", 0.6667, 0.8333, 0.0701], ["N", 0.5, 0.0, 0.0701], ["N", 0.6667, 0.3333, 0.0701], ["N", 0.8333, 0.6667, 0.0701], ["N", 0.8333, 0.1667, 0.0701], ["Ga", 0.0, 0.5, 0.1125], ["Ga", 0.1667, 0.8333, 0.1125], ["Ga", 0.0, 0.0, 0.1125], ["Ga", 0.1667, 0.3333, 0.1125], ["Ga", 0.3333, 0.6667, 0.1125], ["Ga", 0.3333, 0.1667, 0.1125], ["Ga", 0.5, 0.5, 0.1125], ["Ga", 0.6667, 0.8333, 0.1125], ["Ga", 0.5, 0.0, 0.1125], ["Ga", 0.6667, 0.3333, 0.1125], ["Ga", 0.8333, 0.6667, 0.1125], ["Ga", 0.8333, 0.1667, 0.1125], ["N", 0.1667, 0.6667, 0.1264], ["N", 0.3333, 1.0, 0.1264], ["N", 0.1667, 0.1667, 0.1264], ["N", 0.3333, 0.5, 0.1264], ["N", 0.5, 0.8333, 0.1264], ["N", 0.5, 0.3333, 0.1264], ["N", 0.6667, 0.6667, 0.1264], ["N", 0.8333, 1.0, 0.1264], ["N", 0.6667, 0.1667, 0.1264], ["N", 0.8333, 0.5, 0.1264], ["N", 0.0, 0.8333, 0.1264], ["N", 1.0, 0.3333, 0.1264], ["Ga", 0.1667, 0.6667, 0.1688], ["Ga", 0.3333, 1.0, 0.1688], ["Ga", 0.1667, 0.1667, 0.1688], ["Ga", 0.3333, 0.5, 0.1688], ["Ga", 0.5, 0.8333, 0.1688], ["Ga", 0.5, 0.3333, 0.1688], ["Ga", 0.6667, 0.6667, 0.1688], ["Ga", 0.8333, 1.0, 0.1688], ["Ga", 0.6667, 0.1667, 0.1688], ["Ga", 0.8333, 0.5, 0.1688], ["Ga", 0.0, 0.8333, 0.1688], ["Ga", 1.0, 0.3333, 0.1688], ["N", 0.0, 0.5, 0.1826], ["N", 0.1667, 0.8333, 0.1826], ["N", 0.0, 0.0, 0.1826], ["N", 0.1667, 0.3333, 0.1826], ["N", 0.3333, 0.6667, 0.1826], ["N", 0.3333, 0.1667, 0.1826], ["N", 0.5, 0.5, 0.1826], ["N", 0.6667, 0.8333, 0.1826], ["N", 0.5, 0.0, 0.1826], ["N", 0.6667, 0.3333, 0.1826], ["N", 0.8333, 0.6667, 0.1826], ["N", 0.8333, 0.1667, 0.1826], ["Ga", 0.0, 0.5, 0.225], ["Ga", 0.1667, 0.8333, 0.225], ["Ga", 0.0, 0.0, 0.225], ["Ga", 0.1667, 0.3333, 0.225], ["Ga", 0.3333, 0.6667, 0.225], ["Ga", 0.3333, 0.1667, 0.225], ["Ga", 0.5, 0.5, 0.225], ["Ga", 0.6667, 0.8333, 0.225], ["Ga", 0.5, 0.0, 0.225], ["Ga", 0.6667, 0.3333, 0.225], ["Ga", 0.8333, 0.6667, 0.225], ["Ga", 0.8333, 0.1667, 0.225], ["N", 0.1667, 0.6667, 0.2389], ["N", 0.3333, 1.0, 0.2389], ["N", 0.1667, 0.1667, 0.2389], ["N", 0.3333, 0.5, 0.2389], ["N", 0.5, 0.8333, 0.2389], ["N", 0.5, 0.3333, 0.2389], ["N", 0.6667, 0.6667, 0.2389], ["N", 0.8333, 1.0, 0.2389], ["N", 0.6667, 0.1667, 0.2389], ["N", 0.8333, 0.5, 0.2389], ["N", 0.0, 0.8333, 0.2389], ["N", 1.0, 0.3333, 0.2389], ["H", 0.3333, 1.0, 0.261], ["H", 0.1667, 0.1667, 0.261], ["H", 0.3333, 0.5, 0.261], ["H", 0.5, 0.8333, 0.261], ["H", 0.6667, 0.6667, 0.261], ["H", 0.6667, 0.1667, 0.261], ["H", 0.8333, 0.5, 0.261], ["H", 0.0, 0.8333, 0.261], ["H", 1.0, 0.3333, 0.261], ["Al", 0.922, 0.498, 0.9247], ["O", 0.1944, 0.5045, 0.8119], ["O", 0.4099, 0.7338, 0.8015], ["O", 0.5506, 0.4234, 0.8748], ["O", 0.3345, 0.6553, 0.6479], ["Zn", 0.4952, 0.7004, 0.9355], ["O", 0.1607, 0.1832, 0.6984], ["O", 0.1575, 0.8623, 0.6489], ["O", 0.8367, 0.6629, 0.8658], ["O", 0.5223, 0.842, 0.7492], ["Zn", 0.4956, 0.139, 0.8175], ["Al", 0.2969, 0.2598, 0.7887], ["Al", 0.411, 0.687, 0.8728], ["O", 0.0245, 0.3488, 0.8532], ["O", 0.3174, 0.3049, 0.8277], ["O", 0.1908, 0.3194, 0.6476], ["O", 0.9115, 0.2991, 0.7937], ["O", 0.3243, 0.7675, 0.8546], ["Al", 0.6999, 0.9754, 0.8827], ["O", 0.3251, 0.1485, 0.6491], ["Al", 0.491, 0.0379, 0.9261], ["O", 0.8005, 0.0556, 0.7779], ["O", 0.8392, 0.9872, 0.9056], ["O", 0.2204, 0.7982, 0.7959], ["Zn", 0.0535, 0.2809, 0.6975], ["O", 0.6805, 0.1629, 0.7464], ["O", 0.9637, 0.8613, 0.697], ["Al", 0.7502, 0.9919, 0.9381], ["O", 0.0264, 0.0145, 0.6456], ["O", 0.249, 0.0039, 0.703], ["Al", 0.3605, 0.7882, 0.7688], ["Zn", 0.1615, 0.2909, 0.8509], ["O", 0.3531, 0.9333, 0.7527], ["Zn", 0.5846, 0.4861, 0.72], ["Al", 0.0156, 0.4246, 0.8201], ["O", 0.0681, 0.0773, 0.8571], ["Zn", 0.7806, 0.5231, 0.835], ["O", 0.6428, 0.6603, 0.9139], ["O", 0.9191, 0.3407, 0.911], ["Zn", 0.5088, 0.0296, 0.7273], ["O", 0.6983, 0.7658, 0.785], ["Al", 0.2497, 0.7391, 0.9296], ["O", 0.1282, 0.1833, 0.9118], ["O", 0.5768, 0.0304, 0.8039], ["O", 0.3591, 0.6822, 0.9082], ["Al", 0.7234, 0.169, 0.7862], ["Al", 0.0308, 0.7214, 0.8005], ["Zn", 0.9158, 0.8728, 0.7768], ["Al", 0.3296, 0.9848, 0.671], ["O", 0.7216, 0.5175, 0.6882], ["O", 0.7733, 0.5207, 0.9194], ["O", 0.1728, 0.4851, 0.693], ["Al", 0.1736, 0.1816, 0.9469], ["O", 0.2951, 0.1543, 0.757], ["Al", 0.6723, 0.1962, 0.6683], ["O", 0.6492, 0.5074, 0.7582], ["O", 0.9778, 0.2897, 0.7356], ["Al", 0.7563, 0.4479, 0.7728], ["O", 0.5859, 0.8958, 0.6858], ["O", 0.8575, 0.5878, 0.7955], ["Al", 0.3296, 0.9207, 0.8702], ["O", 0.4358, 0.9507, 0.6427], ["Al", 0.9975, 0.8516, 0.6605], ["O", 0.1562, 0.8145, 0.9588], ["Al", 0.697, 0.5725, 0.8887], ["Zn", 0.5825, 0.2623, 0.8764], ["O", 0.7093, 0.8328, 0.6462], ["Al", 0.2632, 0.4848, 0.7798], ["Zn", 0.0748, 0.524, 0.7345], ["O", 0.0745, 0.6478, 0.9125], ["O", 0.6211, 0.9949, 0.9154], ["O", 0.4807, 0.0091, 0.9622], ["O", 0.1548, 0.2909, 0.7792], ["Al", 0.2447, 0.6838, 0.8212], ["O", 0.3751, 0.5286, 0.8595], ["Al", 0.8713, 0.5077, 0.6806], ["Al", 0.9198, 0.9723, 0.7167], ["O", 0.7644, 0.1213, 0.8629], ["O", 0.6029, 0.5225, 0.8212], ["O", 0.5005, 0.4886, 0.646], ["Al", 0.4353, 0.8216, 0.6653], ["Zn", 0.5168, 0.3404, 0.6675], ["O", 0.7521, 0.855, 0.73], ["Al", 0.1315, 0.9902, 0.8346], ["O", 0.133, 0.3098, 0.9608], ["O", 0.6645, 0.8387, 0.9594], ["Zn", 0.6716, 0.6452, 0.6664], ["O", 0.3363, 0.9069, 0.9088], ["Al", 0.7089, 0.6079, 0.9426], ["O", 0.6597, 0.2933, 0.7944], ["Al", 0.2412, 0.9733, 0.7726], ["Zn", 0.095, 0.8203, 0.7189], ["Al", 0.2903, 0.1673, 0.7187], ["O", 0.4585, 0.0846, 0.8576], ["O", 0.2945, 0.7977, 0.6864], ["O", 0.2446, 0.6042, 0.7561], ["O", 0.9955, 0.0453, 0.7508], ["Zn", 0.0193, 0.7444, 0.8818], ["O", 0.2697, 0.0744, 0.8065], ["Zn", 0.3439, 0.4946, 0.6717], ["Al", 0.1585, 0.6228, 0.6761], ["O", 0.0186, 0.8845, 0.9097], ["Al", 0.8689, 0.292, 0.8728], ["O", 0.4103, 0.4638, 0.7787], ["O", 0.9779, 0.4577, 0.9593], ["O", 0.8698, 0.452, 0.7456], ["O", 0.6507, 0.3094, 0.6452], ["Al", 0.7492, 0.9793, 0.6681], ["O", 0.3392, 0.2135, 0.9608], ["O", 0.3268, 0.6871, 0.9596], ["O", 0.8108, 0.3223, 0.6911], ["O", 0.6663, 0.3239, 0.9636], ["O", 0.0035, 0.5326, 0.6513], ["O", 0.1685, 0.8922, 0.859], ["Al", 0.1763, 0.1635, 0.661], ["O", 0.0527, 0.0117, 0.9624], ["O", 0.7765, 0.3758, 0.8618], ["O", 0.0672, 0.8338, 0.7606], ["Al", 0.0271, 0.8515, 0.946], ["O", 0.7523, 0.1171, 0.6469], ["O", 0.5128, 0.5933, 0.6969], ["O", 0.8619, 0.7166, 0.962], ["O", 0.0294, 0.6252, 0.7016], ["Al", 0.8215, 0.2935, 0.7286], ["Al", 0.9772, 0.189, 0.7672], ["O", 0.4425, 0.3077, 0.7055], ["O", 0.8607, 0.6956, 0.6462], ["O", 0.5134, 0.2032, 0.9164], ["Al", 0.4614, 0.448, 0.8452], ["Al", 0.5948, 0.5791, 0.7862], ["O", 0.0489, 0.6015, 0.827], ["Al", 0.5182, 0.3029, 0.9468], ["O", 0.0026, 0.8601, 0.8129], ["O", 0.5854, 0.8251, 0.8634], ["Al", 0.0137, 0.0292, 0.894], ["Zn", 0.5563, 0.7564, 0.716], ["O", 0.8474, 0.1461, 0.9592], ["O", 0.5156, 0.0984, 0.6878], ["Al", 0.6909, 0.8906, 0.7625], ["Al", 0.9827, 0.3081, 0.9445], ["O", 0.5496, 0.4843, 0.9596], ["Zn", 0.5593, 0.8777, 0.8248], ["O", 0.8872, 0.0753, 0.6916]]}, "structure_after_r2scan": {"lattice_angstrom": [[9.567, 5.524, 0.0], [-9.567, 5.524, 0.0], [0.0, 0.0, 46.168]], "sites_fractional": [["Ga", 0.0003, 0.5044, 0.6109], ["Ga", 0.1692, 0.838, 0.609], ["Ga", 0.0035, 0.0034, 0.6055], ["Ga", 0.1688, 0.3333, 0.6081], ["Ga", 0.3351, 0.6651, 0.6072], ["Ga", 0.3353, 0.1641, 0.6076], ["Ga", 0.4985, 0.4967, 0.6067], ["Ga", 0.6741, 0.8309, 0.6069], ["Ga", 0.4956, 0.9956, 0.6053], ["Ga", 0.6641, 0.3307, 0.6058], ["Ga", 0.8368, 0.668, 0.6071], ["Ga", 0.8248, 0.1629, 0.608], ["N", 0.1677, 0.6688, 0.5953], ["N", 0.331, 0.9994, 0.5925], ["N", 0.1708, 0.1689, 0.5931], ["N", 0.3323, 0.4991, 0.5933], ["N", 0.505, 0.8307, 0.5938], ["N", 0.4979, 0.3303, 0.593], ["N", 0.668, 0.6629, 0.5932], ["N", 0.8363, 0.0038, 0.5935], ["N", 0.6628, 0.1633, 0.5925], ["N", 0.8344, 0.499, 0.5944], ["N", 0.0024, 0.8352, 0.5931], ["N", 0.9973, 0.3335, 0.5967], ["Ga", 0.1664, 0.6672, 0.5524], ["Ga", 0.3322, 1.0, 0.551], ["Ga", 0.1679, 0.1674, 0.5513], ["Ga", 0.3332, 0.4998, 0.5514], ["Ga", 0.5008, 0.8326, 0.5515], ["Ga", 0.4992, 0.3326, 0.5512], ["Ga", 0.667, 0.666, 0.5513], ["Ga", 0.8337, 0.0008, 0.5513], ["Ga", 0.6662, 0.1662, 0.5509], ["Ga", 0.8341, 0.5003, 0.5519], ["Ga", 0.0008, 0.8335, 0.5513], ["Ga", 0.9996, 0.3338, 0.5528], ["N", 0.0, 0.5, 0.5376], ["N", 0.1667, 0.8333, 0.5376], ["N", 0.0, 0.0, 0.5376], ["N", 0.1667, 0.3333, 0.5376], ["N", 0.3333, 0.6667, 0.5376], ["N", 0.3333, 0.1667, 0.5376], ["N", 0.5, 0.5, 0.5376], ["N", 0.6667, 0.8333, 0.5376], ["N", 0.5, 0.0, 0.5376], ["N", 0.6667, 0.3333, 0.5376], ["N", 0.8333, 0.6667, 0.5376], ["N", 0.8333, 0.1667, 0.5376], ["Ga", 0.0, 0.5, 0.4952], ["Ga", 0.1667, 0.8333, 0.4952], ["Ga", 0.0, 0.0, 0.4952], ["Ga", 0.1667, 0.3333, 0.4952], ["Ga", 0.3333, 0.6667, 0.4952], ["Ga", 0.3333, 0.1667, 0.4952], ["Ga", 0.5, 0.5, 0.4952], ["Ga", 0.6667, 0.8333, 0.4952], ["Ga", 0.5, 0.0, 0.4952], ["Ga", 0.6667, 0.3333, 0.4952], ["Ga", 0.8333, 0.6667, 0.4952], ["Ga", 0.8333, 0.1667, 0.4952], ["N", 0.1667, 0.6667, 0.4813], ["N", 0.3333, 1.0, 0.4813], ["N", 0.1667, 0.1667, 0.4813], ["N", 0.3333, 0.5, 0.4813], ["N", 0.5, 0.8333, 0.4813], ["N", 0.5, 0.3333, 0.4813], ["N", 0.6667, 0.6667, 0.4813], ["N", 0.8333, 1.0, 0.4813], ["N", 0.6667, 0.1667, 0.4813], ["N", 0.8333, 0.5, 0.4813], ["N", 0.0, 0.8333, 0.4813], ["N", 1.0, 0.3333, 0.4813], ["Ga", 0.1667, 0.6667, 0.439], ["Ga", 0.3333, 1.0, 0.439], ["Ga", 0.1667, 0.1667, 0.439], ["Ga", 0.3333, 0.5, 0.439], ["Ga", 0.5, 0.8333, 0.439], ["Ga", 0.5, 0.3333, 0.439], ["Ga", 0.6667, 0.6667, 0.439], ["Ga", 0.8333, 1.0, 0.439], ["Ga", 0.6667, 0.1667, 0.439], ["Ga", 0.8333, 0.5, 0.439], ["Ga", 0.0, 0.8333, 0.439], ["Ga", 1.0, 0.3333, 0.439], ["N", 0.0, 0.5, 0.4251], ["N", 0.1667, 0.8333, 0.4251], ["N", 0.0, 0.0, 0.4251], ["N", 0.1667, 0.3333, 0.4251], ["N", 0.3333, 0.6667, 0.4251], ["N", 0.3333, 0.1667, 0.4251], ["N", 0.5, 0.5, 0.4251], ["N", 0.6667, 0.8333, 0.4251], ["N", 0.5, 0.0, 0.4251], ["N", 0.6667, 0.3333, 0.4251], ["N", 0.8333, 0.6667, 0.4251], ["N", 0.8333, 0.1667, 0.4251], ["Ga", 0.0, 0.5, 0.3827], ["Ga", 0.1667, 0.8333, 0.3827], ["Ga", 0.0, 0.0, 0.3827], ["Ga", 0.1667, 0.3333, 0.3827], ["Ga", 0.3333, 0.6667, 0.3827], ["Ga", 0.3333, 0.1667, 0.3827], ["Ga", 0.5, 0.5, 0.3827], ["Ga", 0.6667, 0.8333, 0.3827], ["Ga", 0.5, 0.0, 0.3827], ["Ga", 0.6667, 0.3333, 0.3827], ["Ga", 0.8333, 0.6667, 0.3827], ["Ga", 0.8333, 0.1667, 0.3827], ["N", 0.1667, 0.6667, 0.3688], ["N", 0.3333, 1.0, 0.3688], ["N", 0.1667, 0.1667, 0.3688], ["N", 0.3333, 0.5, 0.3688], ["N", 0.5, 0.8333, 0.3688], ["N", 0.5, 0.3333, 0.3688], ["N", 0.6667, 0.6667, 0.3688], ["N", 0.8333, 1.0, 0.3688], ["N", 0.6667, 0.1667, 0.3688], ["N", 0.8333, 0.5, 0.3688], ["N", 0.0, 0.8333, 0.3688], ["N", 1.0, 0.3333, 0.3688], ["H", 0.3333, 1.0, 0.3467], ["H", 0.1667, 0.1667, 0.3467], ["H", 0.3333, 0.5, 0.3467], ["H", 0.5, 0.8333, 0.3467], ["H", 0.6667, 0.6667, 0.3467], ["H", 0.6667, 0.1667, 0.3467], ["H", 0.8333, 0.5, 0.3467], ["H", 0.0, 0.8333, 0.3467], ["H", 1.0, 0.3333, 0.3467], ["Ga", 0.9968, 0.4954, 0.9978], ["Ga", 0.1696, 0.8318, 0.999], ["Ga", 0.0036, 0.002, 0.003], ["Ga", 0.1648, 0.339, 0.0026], ["Ga", 0.3309, 0.6715, 0.9982], ["Ga", 0.3308, 0.1685, 0.0017], ["Ga", 0.503, 0.4968, 0.0003], ["Ga", 0.6623, 0.834, 0.9995], ["Ga", 0.4976, 0.0025, 0.9996], ["Ga", 0.6689, 0.3314, 0.0017], ["Ga", 0.8387, 0.6737, 0.0024], ["Ga", 0.8322, 0.164, 0.9994], ["N", 0.1617, 0.6622, 0.0133], ["N", 0.3293, 0.001, 0.0141], ["N", 0.1671, 0.1722, 0.0155], ["N", 0.3377, 0.5049, 0.0125], ["N", 0.4978, 0.8346, 0.0138], ["N", 0.4994, 0.3318, 0.0152], ["N", 0.6664, 0.6684, 0.0134], ["N", 0.8329, 0.998, 0.0134], ["N", 0.6689, 0.1639, 0.0144], ["N", 0.8362, 0.5039, 0.0134], ["N", 0.0056, 0.8363, 0.0151], ["N", 0.9946, 0.3319, 0.0144], ["Ga", 0.1657, 0.6658, 0.0555], ["Ga", 0.3327, 0.9998, 0.0561], ["Ga", 0.1673, 0.1676, 0.0571], ["Ga", 0.3348, 0.5018, 0.0556], ["Ga", 0.4993, 0.8335, 0.0557], ["Ga", 0.4999, 0.3331, 0.0568], ["Ga", 0.6663, 0.6672, 0.0561], ["Ga", 0.8326, 0.9998, 0.0561], ["Ga", 0.6668, 0.1655, 0.0562], ["Ga", 0.8346, 0.5005, 0.056], ["Ga", 0.0017, 0.8337, 0.0568], ["Ga", 0.9983, 0.3332, 0.0564], ["N", 0.0, 0.5, 0.0701], ["N", 0.1667, 0.8333, 0.0701], ["N", 0.0, 0.0, 0.0701], ["N", 0.1667, 0.3333, 0.0701], ["N", 0.3333, 0.6667, 0.0701], ["N", 0.3333, 0.1667, 0.0701], ["N", 0.5, 0.5, 0.0701], ["N", 0.6667, 0.8333, 0.0701], ["N", 0.5, 0.0, 0.0701], ["N", 0.6667, 0.3333, 0.0701], ["N", 0.8333, 0.6667, 0.0701], ["N", 0.8333, 0.1667, 0.0701], ["Ga", 0.0, 0.5, 0.1125], ["Ga", 0.1667, 0.8333, 0.1125], ["Ga", 0.0, 0.0, 0.1125], ["Ga", 0.1667, 0.3333, 0.1125], ["Ga", 0.3333, 0.6667, 0.1125], ["Ga", 0.3333, 0.1667, 0.1125], ["Ga", 0.5, 0.5, 0.1125], ["Ga", 0.6667, 0.8333, 0.1125], ["Ga", 0.5, 0.0, 0.1125], ["Ga", 0.6667, 0.3333, 0.1125], ["Ga", 0.8333, 0.6667, 0.1125], ["Ga", 0.8333, 0.1667, 0.1125], ["N", 0.1667, 0.6667, 0.1264], ["N", 0.3333, 1.0, 0.1264], ["N", 0.1667, 0.1667, 0.1264], ["N", 0.3333, 0.5, 0.1264], ["N", 0.5, 0.8333, 0.1264], ["N", 0.5, 0.3333, 0.1264], ["N", 0.6667, 0.6667, 0.1264], ["N", 0.8333, 1.0, 0.1264], ["N", 0.6667, 0.1667, 0.1264], ["N", 0.8333, 0.5, 0.1264], ["N", 0.0, 0.8333, 0.1264], ["N", 1.0, 0.3333, 0.1264], ["Ga", 0.1667, 0.6667, 0.1688], ["Ga", 0.3333, 1.0, 0.1688], ["Ga", 0.1667, 0.1667, 0.1688], ["Ga", 0.3333, 0.5, 0.1688], ["Ga", 0.5, 0.8333, 0.1688], ["Ga", 0.5, 0.3333, 0.1688], ["Ga", 0.6667, 0.6667, 0.1688], ["Ga", 0.8333, 1.0, 0.1688], ["Ga", 0.6667, 0.1667, 0.1688], ["Ga", 0.8333, 0.5, 0.1688], ["Ga", 0.0, 0.8333, 0.1688], ["Ga", 1.0, 0.3333, 0.1688], ["N", 0.0, 0.5, 0.1826], ["N", 0.1667, 0.8333, 0.1826], ["N", 0.0, 0.0, 0.1826], ["N", 0.1667, 0.3333, 0.1826], ["N", 0.3333, 0.6667, 0.1826], ["N", 0.3333, 0.1667, 0.1826], ["N", 0.5, 0.5, 0.1826], ["N", 0.6667, 0.8333, 0.1826], ["N", 0.5, 0.0, 0.1826], ["N", 0.6667, 0.3333, 0.1826], ["N", 0.8333, 0.6667, 0.1826], ["N", 0.8333, 0.1667, 0.1826], ["Ga", 0.0, 0.5, 0.225], ["Ga", 0.1667, 0.8333, 0.225], ["Ga", 0.0, 0.0, 0.225], ["Ga", 0.1667, 0.3333, 0.225], ["Ga", 0.3333, 0.6667, 0.225], ["Ga", 0.3333, 0.1667, 0.225], ["Ga", 0.5, 0.5, 0.225], ["Ga", 0.6667, 0.8333, 0.225], ["Ga", 0.5, 0.0, 0.225], ["Ga", 0.6667, 0.3333, 0.225], ["Ga", 0.8333, 0.6667, 0.225], ["Ga", 0.8333, 0.1667, 0.225], ["N", 0.1667, 0.6667, 0.2389], ["N", 0.3333, 1.0, 0.2389], ["N", 0.1667, 0.1667, 0.2389], ["N", 0.3333, 0.5, 0.2389], ["N", 0.5, 0.8333, 0.2389], ["N", 0.5, 0.3333, 0.2389], ["N", 0.6667, 0.6667, 0.2389], ["N", 0.8333, 1.0, 0.2389], ["N", 0.6667, 0.1667, 0.2389], ["N", 0.8333, 0.5, 0.2389], ["N", 0.0, 0.8333, 0.2389], ["N", 1.0, 0.3333, 0.2389], ["H", 0.3333, 1.0, 0.261], ["H", 0.1667, 0.1667, 0.261], ["H", 0.3333, 0.5, 0.261], ["H", 0.5, 0.8333, 0.261], ["H", 0.6667, 0.6667, 0.261], ["H", 0.6667, 0.1667, 0.261], ["H", 0.8333, 0.5, 0.261], ["H", 0.0, 0.8333, 0.261], ["H", 1.0, 0.3333, 0.261], ["Al", 0.9117, 0.4922, 0.9258], ["O", 0.1884, 0.5116, 0.8119], ["O", 0.3887, 0.7457, 0.8002], ["O", 0.5323, 0.427, 0.877], ["O", 0.3374, 0.6569, 0.6477], ["Zn", 0.4845, 0.6995, 0.9344], ["O", 0.1746, 0.1958, 0.6981], ["O", 0.16, 0.8632, 0.6491], ["O", 0.828, 0.6552, 0.8671], ["O", 0.529, 0.8492, 0.7465], ["Zn", 0.616, 0.1612, 0.8343], ["Al", 0.2856, 0.2557, 0.7895], ["Al", 0.3895, 0.6846, 0.8715], ["O", 0.007, 0.3541, 0.8517], ["O", 0.3095, 0.307, 0.8284], ["O", 0.1917, 0.3188, 0.6471], ["O", 0.9183, 0.2984, 0.7911], ["O", 0.2967, 0.7602, 0.8551], ["Al", 0.675, 0.9691, 0.8814], ["O", 0.3274, 0.1483, 0.6491], ["Al", 0.4715, 0.0348, 0.9259], ["O", 0.8097, 0.0577, 0.774], ["O", 0.8114, 0.9779, 0.9044], ["O", 0.2015, 0.8285, 0.8024], ["Zn", 0.0568, 0.2812, 0.6974], ["O", 0.6774, 0.1674, 0.7457], ["O", 0.9674, 0.8623, 0.6971], ["Al", 0.7308, 0.9919, 0.9374], ["O", 0.0303, 0.0155, 0.6459], ["O", 0.2531, 0.0058, 0.7037], ["Al", 0.3685, 0.7859, 0.7647], ["Zn", 0.1638, 0.3231, 0.849], ["O", 0.3478, 0.9289, 0.7548], ["Zn", 0.5854, 0.485, 0.7208], ["Al", 0.0074, 0.428, 0.8177], ["O", 0.0561, 0.0917, 0.8604], ["Zn", 0.7703, 0.5225, 0.8346], ["O", 0.6348, 0.6616, 0.9146], ["O", 0.9068, 0.3397, 0.9094], ["Zn", 0.499, 0.0374, 0.7282], ["O", 0.6495, 0.7634, 0.7901], ["Al", 0.2372, 0.7356, 0.9295], ["O", 0.0665, 0.1922, 0.9182], ["O", 0.6071, 0.0319, 0.8061], ["O", 0.3455, 0.6803, 0.9076], ["Al", 0.7283, 0.1701, 0.784], ["Al", 0.0109, 0.7338, 0.801], ["Zn", 0.969, 0.9389, 0.7786], ["Al", 0.3315, 0.9855, 0.6713], ["O", 0.7214, 0.519, 0.6881], ["O", 0.7623, 0.518, 0.9201], ["O", 0.1744, 0.4858, 0.6922], ["Al", 0.1603, 0.1838, 0.9489], ["O", 0.3079, 0.1589, 0.7582], ["Al", 0.6731, 0.1963, 0.6684], ["O", 0.6399, 0.5078, 0.7596], ["O", 0.9756, 0.2989, 0.7336], ["Al", 0.7537, 0.4533, 0.7734], ["O", 0.5909, 0.8913, 0.6846], ["O", 0.8391, 0.5992, 0.7955], ["Al", 0.3128, 0.9182, 0.8698], ["O", 0.4364, 0.9501, 0.6427], ["Al", 0.0001, 0.8518, 0.6608], ["O", 0.1472, 0.8135, 0.959], ["Al", 0.6866, 0.572, 0.8896], ["Zn", 0.5458, 0.261, 0.8788], ["O", 0.7202, 0.8348, 0.6456], ["Al", 0.2595, 0.489, 0.7802], ["Zn", 0.0704, 0.5249, 0.7339], ["O", 0.0592, 0.6479, 0.9134], ["O", 0.6027, 0.9957, 0.9143], ["O", 0.4731, 0.008, 0.962], ["O", 0.1546, 0.2985, 0.7779], ["Al", 0.2283, 0.6968, 0.8196], ["O", 0.3514, 0.5205, 0.86], ["Al", 0.873, 0.5137, 0.6799], ["Al", 0.918, 0.9671, 0.7171], ["O", 0.7494, 0.1201, 0.8623], ["O", 0.5938, 0.5254, 0.8233], ["O", 0.5015, 0.4888, 0.646], ["Al", 0.437, 0.822, 0.6654], ["Zn", 0.5201, 0.3431, 0.6682], ["O", 0.7596, 0.8439, 0.7332], ["Al", 0.1032, 0.995, 0.8365], ["O", 0.1356, 0.3181, 0.9632], ["O", 0.6527, 0.8402, 0.9592], ["Zn", 0.6723, 0.6454, 0.6664], ["O", 0.3173, 0.9026, 0.909], ["Al", 0.7016, 0.6096, 0.9431], ["O", 0.6833, 0.302, 0.7959], ["Al", 0.2413, 0.9744, 0.7765], ["Zn", 0.097, 0.8235, 0.7205], ["Al", 0.2946, 0.1694, 0.72], ["O", 0.4571, 0.0787, 0.8609], ["O", 0.2971, 0.7984, 0.6867], ["O", 0.2413, 0.6056, 0.7552], ["O", 0.0128, 0.0667, 0.7474], ["Zn", 0.01, 0.7533, 0.8834], ["O", 0.2058, 0.074, 0.8045], ["Zn", 0.3432, 0.4941, 0.6722], ["Al", 0.1598, 0.6241, 0.6762], ["O", 0.0128, 0.9017, 0.9109], ["Al", 0.8548, 0.2928, 0.8721], ["O", 0.4051, 0.4685, 0.7804], ["O", 0.9741, 0.4469, 0.9582], ["O", 0.866, 0.4582, 0.7456], ["O", 0.6482, 0.3059, 0.645], ["Al", 0.7542, 0.9798, 0.6674], ["O", 0.3283, 0.2158, 0.9612], ["O", 0.32, 0.687, 0.9593], ["O", 0.81, 0.3272, 0.6904], ["O", 0.6569, 0.3219, 0.9635], ["O", 0.0055, 0.5348, 0.651], ["O", 0.1543, 0.9035, 0.8601], ["Al", 0.1809, 0.1657, 0.6612], ["O", 0.0497, 0.0132, 0.9637], ["O", 0.7413, 0.3533, 0.8593], ["O", 0.0646, 0.8397, 0.7618], ["Al", 0.0209, 0.8546, 0.9463], ["O", 0.7555, 0.1184, 0.6469], ["O", 0.5132, 0.5908, 0.6971], ["O", 0.8556, 0.7196, 0.9621], ["O", 0.0308, 0.6281, 0.7013], ["Al", 0.8172, 0.3009, 0.728], ["Al", 0.9811, 0.2022, 0.765], ["O", 0.4511, 0.3033, 0.7065], ["O", 0.8652, 0.6937, 0.6465], ["O", 0.4899, 0.2004, 0.9181], ["Al", 0.4491, 0.449, 0.8459], ["Al", 0.5867, 0.5801, 0.788], ["O", 0.0307, 0.5995, 0.8231], ["Al", 0.5083, 0.3056, 0.9481], ["O", 0.9663, 0.8607, 0.8156], ["O", 0.5648, 0.8181, 0.862], ["Al", 0.9887, 0.0363, 0.8954], ["Zn", 0.5688, 0.7586, 0.7152], ["O", 0.8417, 0.1441, 0.9581], ["O", 0.5173, 0.095, 0.6878], ["Al", 0.6904, 0.8881, 0.7629], ["Al", 0.9873, 0.2937, 0.9398], ["O", 0.5433, 0.4855, 0.9603], ["Zn", 0.5711, 0.8501, 0.8189], ["O", 0.8874, 0.0704, 0.6921]]}, "definitions": "The barrier for holes is the channel's valence edge less the insulator's, and that for electrons is the insulator's conduction edge less the channel's. By our own rule, the glass's valence edge passes over one filled level for every 20 anions, which in oxides usually puts it 0.2 to 0.7 eV under the highest, and with nitrogen can put it further. Its conduction edge passes over up to as many empty levels that are spread over fewer than ten atoms.", "run_times": ["r²SCAN and HSE06 on the channel's crystal (4 atoms): 11 s on 16 vCPUs (Intel Xeon).", "melt, quench and vibrations of the glass with PET-MAD, 6 runs (127 atoms): 2,725 to 2,866 s each on 4 vCPUs (AMD EPYC).", "r²SCAN relaxation of the glass in the DFT code, 6 runs (127 atoms): 168 to 658 s each on 16 vCPUs (AMD EPYC, Intel Xeon).", "levels of the glass in the DFT code, once with HSE06 and twice with dielectric-dependent PBE0, 6 runs (127 atoms): 252 to 1,050 s each on 16 vCPUs (AMD EPYC, Intel Xeon).", "melt and quench of the insulator on the channel with PET-MAD, 10 runs (311 atoms): 808 to 1,613 s each on 16 vCPUs (AMD EPYC, Intel Xeon).", "r²SCAN relaxation of the stack in the DFT code, 10 runs (401 atoms): 300 to 1,092 s each on 16 vCPUs (AMD EPYC, Intel Xeon)."]}